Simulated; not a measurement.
{"formula": "Ba2SrB2S6", "space_group": "C2/m", "property": "dielectric response", "method": {"name": "r²SCAN perturbation theory for the field, and r²SCAN+rVV10 finite displacements for the vibrations, at 0 K", "program": "dft", "known_error": "In our tests against measurements, in r²SCAN, electronic permittivities of main-group and closed-shell compounds were typically 4% too high (65 crystals), and static ones under 20 were 4% off (85, mostly measured at room temperature)."}, "notes": ["The indices and the reflectance, at normal incidence, hold well below the gap and above the vibrations, and the polarisability is by Clausius and Mossotti's relation. A single permittivity is a mean over directions, and the single index and the reflectance follow from the mean electronic permittivity. The principal indices are listed lowest first, and the birefringence is their spread.", "Tensors have x along a and y in the plane of a and b, and a Born tensor is that of the atom at its site's listed position, with a row for each direction of the field. An element's sites are numbered in the structure's order.", "The listed frequencies are harmonic, at Γ and transverse, with each degenerate set given once. Stability away from Γ wasn't calculated.", "The remaining notes are on the crystal's structure and ground state.", "The gap in r²SCAN+rVV10 is typically 20 to 30% too narrow, by our tests."], "structure": {"cell": {"a": 11.586, "b": 6.607, "c": 8.143, "beta": 118.77}, "sites": [["Ba", "4i", 0.2062, 0, 0.703], ["Sr", "2a", 0, 0, 0], ["B", "4i", 0.4599, 0, 0.2601], ["S", "4i", 0.2818, 0, 0.1521], ["S", "8j", 0.0513, 0.2636, 0.3135]], "relaxed_in": "r²SCAN+rVV10", "starting_structure": "a calculated one from the Alexandria database"}, "values": {"static_permittivity": 12.0, "electronic_permittivity": 4.45, "ionic_permittivity": 7.53, "refractive_index": 2.11, "principal_refractive_indices": [1.93, 2.191, 2.198], "birefringence": 0.268, "reflectance_below_the_gap": 0.127, "electronic_polarisability_Å3_per_formula_unit": 34.9, "static_permittivity_tensor": [[11.2, 0, 0.75], [0, 16.2, 0], [0.75, 0, 8.53]], "electronic_permittivity_tensor": [[4.7, 0, 0.36], [0, 4.8, 0], [0.36, 0, 3.86]], "born_charges_e": [{"site": "Ba", "mean": 2.74, "tensor": [[2.77, 0, 0.06], [0, 2.89, 0], [-0.11, 0, 2.57]]}, {"site": "Sr", "mean": 2.63, "tensor": [[2.98, 0, -0.16], [0, 2.33, 0], [0.27, 0, 2.56]]}, {"site": "B", "mean": 1.72, "tensor": [[2.22, 0, 1.17], [0, 2.65, 0], [1.17, 0, 0.3]]}, {"site": "S1", "mean": -1.94, "tensor": [[-2.71, 0, -0.9], [0, -1.52, 0], [-0.85, 0, -1.57]]}, {"site": "S2", "mean": -1.92, "tensor": [[-1.88, 0.43, -0.12], [0.39, -2.59, 0.21], [-0.17, 0.28, -1.29]]}], "infrared_active_frequencies_cm-1": [60, 73, 97, 101, 117, 125, 144, 188, 199, 254, 293, 432, 474, 831, 840], "permittivity_that_each_adds": [1.7, 0.77, 0.73, 0.49, 0.5, 1.0, 1.39, 0.4, 0.18, 0.0, 0.0, 0.0, 0.0, 0.17, 0.18], "other_optical_frequencies_cm-1": [56, 73, 79, 91, 103, 119, 140, 170, 183, 252, 281, 445, 475, 825, 844], "highest_polar_longitudinal_frequency_cm-1": 888}, "ground_state": {"method": "r²SCAN+rVV10", "program": "dft", "energy_above_hull_meV_per_atom": 43, "magnetic_order": "none"}, "notes_on_the_results": {"notes": ["Of the 7.53 that the ions add to the mean permittivity, 1.70 comes from the vibration at 60 cm⁻¹ (kinetic energy 81% S and 18% Sr), 1.39 from that at 144 cm⁻¹ (49% S and 46% Sr) and 1.00 from that at 125 cm⁻¹ (81% S and 10% Ba). The polar vibrations' mean frequency, weighted by what each adds and taken over inverse squares, is 90 cm⁻¹.", "The lowest optical vibration's kinetic energy is 89% Ba and 11% S, and the highest one's 84% B and 16% S.", "The structure's symmetry forbids piezoelectricity."]}, "run_times": {"this_property": ["r²SCAN+rVV10 finite-difference Γ-point phonons with their ground state (11 atoms, 60 k-points): 97 s on 16 vCPUs (Intel Xeon).", "r²SCAN DFPT permittivity and Born charges with their ground state (11 atoms, 60 k-points, further k-points of its own for the field's response): 13 s on 16 vCPUs (AMD EPYC).", "Together these used 29 vCPU-minutes."]}}